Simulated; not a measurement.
{"formula": "LaYCu2O2Te2", "space_group": "P4mm", "property": "relaxed structure and formation energy", "method": {"name": "r²SCAN", "program": "dft", "known_error": "On compounds other than oxides and halides in our tests, it missed measured formation enthalpies by 0.06 eV per atom and volumes by 1.6% on average. Its competing phases and elements may have used any of our builds. Put on one zero, their energies agreed within 0.13 meV per atom in nine of ten, but about one magnetic run in fifty ended in another state."}, "notes": ["A learned potential took the relaxation's first steps, and DFT finished it. No distortion of lower symmetry was looked for, except any that an order of spins or orbitals brings, so the crystal may be unstable against one.", "The values with spin–orbit coupling rest on a further run, with no atom moved. All the others leave it out.", "The hull is built from a list of measured and predicted phases of these elements, in the same method. Most of those were relaxed by a learned potential and then loosely by DFT, which in a few left the potential's cell as it was.", "In our tests the cohesive energies of 22 transition metals missed by 0.4 eV per atom on average, and a compound carries its elements' errors in proportion.", "A label such as Te1 counts that element's sites, in the structure's order.", "Our list of phases has no other structure of this formula, so none was compared.", "r²SCAN puts Cu's and Ag's filled d levels too high, so such a compound's gap is typically 0.6 to 1.1 eV too narrow, and can close.", "With spin–orbit coupling a gap in r²SCAN is usually too narrow, so it needn't be nearer the real one than the gap without."], "caution": "Some of these results are doubtful; see the notes after them.", "values": {"formation_energy_eV_per_atom": -2.039, "energy_above_hull_meV_per_atom": 38, "cohesive_energy_eV_per_atom": 5.3, "band_gap_eV": 1.5, "gap_is_direct": false, "least_direct_gap_eV": 1.64, "density_g_per_cm3": 6.82, "volume_Å3_per_atom": 19.55, "magnetic_order": "none", "formation_energy_with_spin_orbit_eV_per_atom": -2.033, "band_gap_with_spin_orbit_eV": 1.31, "least_direct_gap_with_spin_orbit_eV": 1.47, "dimensions_of_bonding": 3, "is_polar": true, "nearest_neighbours_Å": {"Y–O": 2.28, "La–O": 2.39, "Cu–Te": 2.64}, "neighbours": {"La": "4 O at 2.39 Å and 4 Te at 3.44 Å [LaO₄Te₄ square antiprism; 1 more Te at 4.15 Å]", "Y": "4 O at 2.28 Å and 4 Te at 3.45 Å [YO₄Te₄ square antiprism; 1 more Te at 4.14 Å]", "Cu": "4 Te (2 at 2.64 and 2 at 2.65 Å) and 4 Cu at 2.88 Å [CuTe₄ tetrahedron, angles 101 to 114°]", "O": "2 Y at 2.28 Å and 2 La at 2.39 Å", "Te1": "4 Cu at 2.65 Å and 4 Y at 3.45 Å", "Te2": "4 Cu at 2.64 Å and 4 La at 3.44 Å"}, "shortest_distances_of_other_pairs_Å": {"La–Y": 3.66}, "lowest_mixture_of_other_formulas": [{"formula": "Cu7Te4", "space_group": "P-3m1", "share_of_atoms": 0.344, "formation_energy_eV_per_atom": -0.081, "structure_is_from": "OQMD"}, {"formula": "La2O2Te", "space_group": "I4/mmm", "share_of_atoms": 0.312, "formation_energy_eV_per_atom": -3.302, "structure_is_from": "the Materials Project"}, {"formula": "Y2O2Te", "space_group": "I4/mmm", "share_of_atoms": 0.312, "formation_energy_eV_per_atom": -3.255, "structure_is_from": "the Materials Project"}, {"formula": "Cu", "share_of_atoms": 0.031}], "energy_above_that_mixture_meV_per_atom": 38}, "structure": {"cell": {"a": 4.079, "c": 9.401}, "sites": [["La", "1a", 0, 0, 0], ["Y", "1b", 0.5, 0.5, 0.24], ["Cu", "2c", 0.5, 0, 0.6211], ["O", "2c", 0.5, 0, 0.1323], ["Te", "1a", 0, 0, 0.4416], ["Te", "1b", 0.5, 0.5, 0.7997]], "relaxed_in": "r²SCAN", "before_relaxation": {"source": "a calculated one from the Open Quantum Materials Database", "space_group": "P4mm", "cell": {"a": 4.083, "c": 9.355}, "sites": [["La", "1a", 0, 0, 0], ["Y", "1b", 0.5, 0.5, 0.2418], ["Cu", "2c", 0.5, 0, 0.6257], ["O", "2c", 0.5, 0, 0.1314], ["Te", "1a", 0, 0, 0.4423], ["Te", "1b", 0.5, 0.5, 0.8042]]}}, "notes_on_the_results": {"notes": ["In a separate calculation of its elastic constants at 0 K, a strain lowered the structure's energy, so it came out mechanically unstable. These values are for it undistorted.", "Through its 4 O and 4 Te, La shares faces with 4 La, edges with 4 Y and 4 Cu, and corners with 4 La and 8 Cu. Through its 4 O and 4 Te, Y shares faces with 4 Y, edges with 4 La and 4 Cu, and corners with 4 Y and 8 Cu. Through its 4 Te, Cu shares edges with 2 La, 2 Y and 4 Cu, and corners with 4 La, 4 Y and 4 Cu (Cu–Te–Cu 101°).", "The formation energy is relative to double hcp La, hcp Y (ferromagnetic in r²SCAN, unlike the real metal; the moments lower that metal by about 40 meV per Y atom), fcc Cu, O₂ molecules and trigonal Te.", "No moments survive from a start with parallel spins.", "The band gap is indirect, from Γ to M. The least direct gap lies at Γ."]}, "run_times": {"relaxation_and_ground_state": ["The learned potential PET-MAD, first guess at the structure, which DFT may not use (8 atoms): 16 s on 4 vCPUs (AMD EPYC).", "r²SCAN single point, 3 runs (8 atoms): from 10 s (75 k-points) to 16 s (256 k-points) on 4 vCPUs (AMD EPYC), summing to 39 s.", "r²SCAN relaxation (8 atoms, 64 k-points, 6 steps): 20 s on 4 vCPUs (AMD EPYC).", "r²SCAN single point with band energies, 2 runs (8 atoms, 64 k-points): 9 s (bands at 13 k-points) and 14 s (bands at 58 k-points) on 4 vCPUs (AMD EPYC).", "r²SCAN+SOC single point with band energies (8 atoms, 75 k-points, bands at 11 k-points): 30 s on 4 vCPUs (AMD EPYC).", "r²SCAN+SOC single point with band energies (8 atoms, 75 k-points, with a search for the band edges over many further k-points): 12 s on 16 vCPUs (AMD EPYC).", "Together these used 12 vCPU-minutes."]}}